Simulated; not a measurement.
{"formula": "AgSnO(PO4)", "space_group": "C2/c", "property": "point defect", "of": {"defect": "F on O's site", "site": ["O", "4e", 0, 0.0827, 0.25]}, "method": {"name": "r²SCAN supercell at one k-point, searched from several starting structures in PBEsol, corrected for its size, and set against HSE06's band edges", "program": "VASP 6.6.1, with our DFT code for the band edges and the permittivity, and pydefect 0.10.1 for the correction"}, "notes": ["The remaining notes are on the crystal's structure and ground state.", "r²SCAN puts Cu's and Ag's filled d levels too high, so such a compound's gap is typically 0.8 to 1.5 eV too narrow, and can close."], "caution": "Some of these results are doubtful; see the notes after them.", "structure": {"cell": {"a": 6.944, "b": 8.795, "c": 7.253, "beta": 116.1}, "sites": [["Ag", "4e", 0, 0.3363, 0.25], ["Sn", "4a", 0, 0, 0], ["P", "4e", 0, 0.6818, 0.25], ["O", "4e", 0, 0.0827, 0.25], ["O", "8f", 0.0905, 0.2173, 0.6317], ["O", "8f", 0.1779, 0.4233, 0.9006]], "relaxed_in": "r²SCAN", "starting_structure": "a calculated one from the Alexandria database"}, "values": {"host_band_gap_eV": 3.19, "stable_charges": null, "transition_levels": [{"charges": "+1/0", "above_valence_band_eV": null, "below_conduction_band_eV": null}, {"charges": "0/-1", "above_valence_band_eV": null, "below_conduction_band_eV": null}], "formation_energy_with_fermi_level_at_valence_band_top_eV": {"+1": -0.69, "0": null, "-1": 4.81}, "formation_energy_with_fermi_level_in_mid_gap_eV": null, "growth_for_these_energies": {"chemical_potentials_from_elements_at_0_K_eV": {"F": -2.54, "O": -0.89}, "in_equilibrium_with": ["the phases into which the crystal would decompose, in its place", "elemental Ag", "solid SnO₂ from the Materials Project", "solid Ag₃PO₄ (structure by analogy)", "solid AgSn₂(PO₄)₃ (structure by analogy)", "solid Ag₂F from the Materials Project"]}, "unpaired_electrons": {"+1": 0, "0": 1, "-1": 0}}, "ground_state": {"method": "r²SCAN", "program": "our DFT code", "energy_above_hull_meV_per_atom": 30, "magnetic_order": "none"}, "notes_on_the_results": {"notes": ["Charges from +1 to −1 were calculated, in a supercell of 80 atoms whose images lie 10.3 Å apart. There, at one mean-value k-point, away from Γ, VASP relaxed 13 defect structures with PBEsol, and then, with r²SCAN, the best at each charge that the defect held. A relaxation stops, often at its first step in the second functional, once it is predicted to gain under 4 meV more in the first or 8 meV in the second, and that gain is counted. One that runs out of steps may have up to 50 meV left. The size correction (after Kumagai and Oba) uses a static permittivity of 8.1 to 11.5 by axis. Of three sites it is on the one that is lowest at a charge of +1, by 0.59 and 0.72 eV in PBEsol. Its other charges were started only there, and on another site its levels may differ.", "Aligned by the mean electrostatic potential, HSE06's valence-band top lies 0.94 eV below r²SCAN's, and its conduction-band bottom 0.35 eV above r²SCAN's, whose gap is 1.91 eV with the supercell's settings. These values leave out spin–orbit coupling, which narrows the ground state's gap by 0.06 eV. Unless it is said below, a deep level stays put while those edges move, so its depth changes by that edge's shift.", "The charges' crossing (+1/−1) lies 2.75 eV above the valence-band top.", "At a charge of +1, it has 2 Sn at 2.06 Å and 1 Ag at 2.37 Å, where O had 2 Sn at 1.95 Å and 1 Ag at 2.23 Å. At a charge of −1, it has 1 Sn at 1.94 Å and 1 Ag at 2.31 Å, where O had 2 Sn at 1.95 Å and 1 Ag at 2.23 Å (of which 1 Sn is now 2.52 Å away), and lies 0.7 Å off the site. At a charge of 0 the defect has the localised electron. 42% of its orbital is on one Sn, with 21% in all on three O nearby. The Sn's 5 bonds to O, of 1.94 to 2.09 Å, lengthen by between 0.03 and 0.17 Å, and its bond to F, of 2.06 Å, lengthens by 0.19 Å.", "By these energies the crystal can't form from O₂ at 1000 K and 1 bar (−1.10 eV for O), so, of the growths that its competing phases allow, the one that needs the least of that gas is taken, whether or not it is the best. These energies put the crystal 30 meV per atom above its competing phases of other formulas, so it is taken as level with them, which narrows the chemical potentials' range or fixes them.", "The following capture's numbers are only for information, and aren't settled, since the energy of one of its two charges isn't. At a charge of 0 the defect can capture a hole from the valence-band top, which frees 2.54 eV. The atoms then move, by 4.7 amu^½ Å in mass-weighted distance, and give 1.29 eV to phonons, so the emission peaks at 1.25 eV. Of that relaxation, 0.35 eV is the correction for the cell's size, mostly for the ions' polarisation beyond it. The motion and its forces are only those within the cell. By the forces that set off that motion, the phonons' mean energy is 65 meV, and so the Huang–Rhys factor is 20. That makes the band 0.68 eV wide at half its height in the cold, and 0.74 eV at 300 K. The two states' parabolas cross 0.30 eV up, which is the classical barrier to capture without light. Any error in HSE06's gap passes into these energies.", "At a charge of 0 the electron is loosely trapped. In our tests such ones came out up to 1.1 eV deeper than in HSE06, so that charge's energy and levels aren't settled. That charge may be the lowest in mid-gap, so the energy there isn't settled.", "These numbers aren't settled, and are only for information. The charges that came out stable are +1, 0 and −1. With the Fermi level at the valence-band top, the formation energy came out at 1.86 eV at a charge of 0. A localised carrier's energy is from an orbital of the distorted cell without it, and moves with its band edge from r²SCAN to HSE06. Counted from the valence-band top, the runs put the level (+1/0) at 2.54 eV and the level (0/−1) at 2.96 eV. In mid-gap the formation energy came out at 0.91 eV.", "With the Fermi level less than 0.69 eV above the valence-band top its energy is below zero, so it would form until it had pushed the Fermi level back.", "Only the nearest neighbours are listed, so longer bonds may be left out. HSE06 often makes so wide a gap too narrow, by a few tenths of an eV or, in the widest, by over 2 eV, so levels may lie further from one edge or both than is given, and one just inside the true gap may be missed. The edges' error also passes into the formation energies of charged states, and of those with a shallow or localised carrier."], "on_the_method": {"known_error": "Twenty donors' levels were 0.15 eV from measured ones on average, but the seven deeper than 0.1 eV were 0.4 off and the worst 1.4; formation energies were 0.5 eV off for Schottky and Frenkel pairs, nearly all in halides, and a like calculation of neutral oxygen vacancies was 0.8 eV off."}}, "run_times": {"this_property": ["Our DFT code, r²SCAN single point (16 atoms, 48 k-points): 16 s on 4 vCPUs (Intel Xeon).", "Our DFT code, HSE06 single point with band energies (16 atoms, 48 k-points, bands at 2 k-points): 29 s on 16 vCPUs (AMD EPYC).", "Our DFT code, r²SCAN single point with band energies (16 atoms, 100 k-points, bands at 4 k-points): 20 s on 4 vCPUs (Intel Xeon).", "Our DFT code, r²SCAN DFPT Γ-point phonons, permittivity and Born charges with their ground state (16 atoms, 84 k-points, further k-points of its own for the field's response): 1.9 min on 16 vCPUs (Intel Xeon).", "pydefect, finite-size charge corrections, 15 runs: 2 to 3 s each on 4 vCPUs (AMD EPYC), summing to 34 s.", "Its runs, timed or not, include those on the perfect crystal, and any on an element, but not those behind its hull of competing phases."]}}